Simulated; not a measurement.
{"formula": "Rb2(OH)Br", "space_group": "P2_1/m", "property": "point defect", "of": {"defect": "S on Br's site"}, "method": {"name": "HSE06 supercell at one k-point, with the atoms held where r²SCAN+rVV10 left them after a search in PBEsol, and corrected for its size", "program": "VASP 6.6.1, with our DFT code for the band gap and the permittivities, and pydefect 0.10.1 for the correction"}, "notes": ["Charges from +1 to −1 were calculated, in a supercell of 50 atoms whose images lie 10.3 Å apart. There, at one mean-value k-point, away from Γ, VASP relaxed eleven defect structures with PBEsol, and then, with r²SCAN+rVV10, the best at each charge that the defect held. A relaxation stops, often at its first step in the second functional, once it is predicted to gain under 4 meV more in the first or 8 meV in the second, and that gain is counted. One that runs out of steps may have up to 50 meV left. The size correction (after Kumagai and Oba) uses a static permittivity of 4.9 to 6.2 by axis.", "Each charge's spin was chosen at a k-point that splits degenerate levels, and in PBEsol unless another came close there, so a higher one may be the true one. Only the nearest neighbours are listed, so longer bonds may be left out.", "The remaining notes are on the crystal's structure and ground state.", "The gap in r²SCAN+rVV10 is typically 20 to 30% too narrow, by our tests."], "caution": "Some of these results are doubtful; see the notes after them.", "structure": {"cell": {"a": 6.848, "b": 4.43, "c": 8.845, "beta": 108.38}, "sites": [["Rb", "2e", 0.207, 0.25, 0.3831], ["Rb", "2e", 0.2175, 0.25, 0.9643], ["O", "2e", 0.808, 0.25, 0.8291], ["H", "2e", 0.6595, 0.25, 0.7886], ["Br", "2e", 0.6764, 0.25, 0.3016]], "relaxed_in": "r²SCAN+rVV10", "starting_structure": "a calculated one from the Materials Project"}, "values": {"host_band_gap_eV": 5.05, "stable_charges": [1, 0, -1], "transition_levels": [{"charges": "+1/0", "above_valence_band_eV": 0.78, "below_conduction_band_eV": 4.27}, {"charges": "0/-1", "above_valence_band_eV": 2.49, "below_conduction_band_eV": 2.56}]}, "ground_state": {"method": "r²SCAN+rVV10", "program": "our DFT code", "energy_above_hull_meV_per_atom": 9, "magnetic_order": "none"}, "notes_on_the_results": {"notes": ["VASP then ran HSE06 on three of the defect's structures and on the perfect cell, with the atoms held. Those are the states that were stable in r²SCAN or might become so, and the hybrid hasn't tested any other charge. The valence-band top is the perfect cell's highest level, moved by r²SCAN's step from its k-point to the true top, and the gap of 5.0 eV is HSE06's by our DFT code.", "As the Fermi level rises through the gap, the defect's charge goes from +1 to 0, then −1. (+1/0) lies 0.78 eV above the valence-band top and 4.27 eV below the conduction-band bottom. (0/−1) lies 2.49 eV above the valence-band top and 2.56 eV below the conduction-band bottom.", "Counting from the valence-band top, the study from r²SCAN+rVV10's energies, in the same gap, has (+1/0) at 0.81 eV; (0/−1) at 2.39 eV.", "At a charge of −1, it has 2 H at 2.85 Å and 7 Rb at 3.27 to 3.40 Å, where Br had 2 H at 3.11 Å and 7 Rb at 3.45 to 3.59 Å. At a charge of 0, with one unpaired electron and 91% of the atoms' spin on one S, it has 2 H at 2.98 to 3.06 Å and 7 Rb at 3.41 to 3.51 Å, where Br had 2 H at 3.11 Å and 7 Rb at 3.45 to 3.59 Å. At a charge of +1, with two unpaired electrons and 57% of the atoms' spin on one S, it has 2 H at 2.63 Å, 2 O at 2.70 Å and 6 Rb at 3.21 to 3.63 Å, where Br had 2 H at 3.11 Å and 7 Rb at 3.45 to 3.59 Å (of which 1 Rb is now 4.12 Å away), and lies 0.7 Å off the site.", "In the study in r²SCAN, the last hole at a charge of +1 is bound hardly more deeply, if at all, than one that traps itself in the perfect crystal, which gains 0.91 eV with its self-interaction avoided. So it may belong or pass to the host, and that charge may not be stable. HSE06 often makes so wide a gap too narrow, by a few tenths of an eV or, in the widest, by over 2 eV, so levels may lie further from one edge or both than is given, and one just inside the true gap may be missed."], "on_the_method": {"known_error": "Only two deep acceptors' levels were checked, which were 0.06 and 0.13 eV deeper than measured."}}, "run_times": {"this_property": ["Our DFT code, r²SCAN single point, 2 runs (10 atoms): 7 s (36 k-points) and 13 s (144 k-points) on 4 vCPUs (AMD EPYC).", "Our DFT code, r²SCAN single point with band energies (10 atoms, 36 k-points, bands at 96 k-points): 9 s on 16 vCPUs (AMD EPYC).", "Our DFT code, r²SCAN single point with band energies (10 atoms, 36 k-points, bands at 37 k-points): 7 s on 4 vCPUs (AMD EPYC).", "Our DFT code, HSE06 single point with band energies (10 atoms, 30 k-points, bands at 3 k-points): 73 s on 16 vCPUs (Intel Xeon).", "Our DFT code, r²SCAN single point with band energies (10 atoms, 80 k-points, bands at 4 k-points): 9 s on 4 vCPUs (Intel Xeon).", "Our DFT code, r²SCAN DFPT Γ-point phonons, permittivity and Born charges with their ground state (10 atoms, 36 k-points, further k-points of its own for the field's response): 23 s on 16 vCPUs (Intel Xeon).", "pydefect, finite-size charge corrections, 12 runs: 2 to 4 s each on 4 vCPUs (AMD EPYC), summing to 32 s.", "Its runs, timed or not, include those on the perfect crystal, and the semilocal search for the defect's structures."]}}